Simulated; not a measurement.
{"formula": "RbPo", "space_group": "Pbam", "property": "refractive index and optical absorption", "method": {"name": "r²SCAN+rVV10 by independent particles, moved to HSE06's gap, without excitons, local fields, phonons or spin–orbit coupling", "program": "dft", "known_error": "In our tests on 54 crystals with direct gaps over 1.2 eV, it missed the refractive index measured below the gap by 3% on average, while Abbe numbers were about a quarter too high, and absorption near the edge was often only half the measured."}, "notes": ["If p, d or f levels of Po form a band edge, spin–orbit coupling mixes them, which can brighten a weak or forbidden transition, though not one that parity forbids, and can shrink the spread between polarisations.", "The onsets share the error of HSE06's gap. We have no test against measurement on compounds of Po or At, and in our tests on 56 of Tl, Pb or Bi, HSE06 without spin–orbit coupling missed the measured gap by 0.5 eV on average, and was usually too wide.", "Coordinates of k are in the reciprocal axes of the conventional cell.", "The remaining notes are on the crystal's structure and ground state.", "Nearly all the compounds of Po from which the hull is built are copies of like elements' compounds, so a missing competing phase is likelier than usual.", "The ground state's two gaps alone don't show whether spin–orbit coupling has inverted the bands.", "Without spin–orbit coupling, the gap in r²SCAN+rVV10 of a compound of Pb, Bi or Po can be far wider than the real one, as it is in PbTe and Bi₂Te₃.", "With spin–orbit coupling a gap in r²SCAN+rVV10 is usually too narrow, unless the bands are inverted, so it needn't be nearer the real one than the gap without."], "caution": "Some of these results are doubtful; see the notes after them.", "structure": {"cell": {"a": 5.79, "b": 11.145, "c": 5.052}, "sites": [["Rb", "4g", 0.1773, 0.1305, 0], ["Po", "4h", 0.1527, 0.388, 0.5]], "relaxed_in": "r²SCAN+rVV10", "starting_structure": "a guess, made by putting other elements into another crystal's structure, with its cell estimated from like compounds, by learned potentials and a fit to DFT's volumes"}, "values": {"refractive_index_at_long_wavelengths": 2.78, "electronic_permittivity": 7.92, "refractive_index_at_589_nm": 2.7, "refractive_index_at_589_nm_by_polarisation": {"along a": 2.47, "along b": 3.36, "along c": 2.28}, "birefringence_at_long_wavelengths": 1.085, "birefringence_at_589_nm": 1.085, "abbe_number": null, "onset_of_direct_absorption_at_1_per_μm_eV": 1.65, "onset_above_band_gap_eV": 0.49, "onset_of_direct_absorption_at_10_per_μm_eV": 1.8, "direct_absorption_at_589_nm_per_μm": 44, "efficiency_of_an_ideal_solar_cell_0.5_μm_thick_by_direct_absorption_percent": 19.5}, "ground_state": {"method": "r²SCAN+rVV10", "program": "dft", "energy_above_hull_meV_per_atom": 0, "magnetic_order": "none"}, "notes_on_the_results": {"notes": ["Every transition is moved up by 0.37 eV, which makes the least direct gap 1.28 eV, as in HSE06. The band gap in HSE06 is 1.17 eV, and without phonons nothing is absorbed between the two.", "The transition across r²SCAN+rVV10's least direct gap, at a point near k = (0.15, 0, 0), is forbidden or nearly so: its Kane energy 2|p|²/m is under 0.01 eV. The first transition at that point whose mean Kane energy is 1 eV or more lies 0.41 eV higher.", "Direct absorption that is under 1 per μm, but can still matter in a thick piece, begins at the least direct gap of 1.28 eV.", "Some polarisation reaches 1 per μm at 1.64 eV, and at 1.74 eV all of them do, a spread of 0.10 eV. By axis, it is first reached at 1.64 eV along a, 1.74 eV along b and 1.72 eV along c.", "Up to 8 eV, the mean ε₂, smoothed by 0.1 eV, has peaks of 16 at 2.0 eV, 6.4 at 5.0 eV and 6.5 at 5.9 eV.", "Light of 589 nm lies above the direct gap, so the index there is the real part of a complex one, which we haven't tested and which can change fast with the wavelength. The mean index doesn't rise from 656 nm to 486, where it is 4.47 and 2.21, so it has no Abbe number.", "The mean indices, the absorption, its onsets and the efficiency are from n and k averaged over the three principal polarisations, whose permittivities are the eigenvalues of the complex tensor. The electronic permittivity is the mean of those eigenvalues in the static limit, and so needn't be the mean index squared. At 589 nm the three polarisations have indices of 2.28, 2.47 and 3.36, and coefficients 4πk/λ of 1.2, 59 and 73 per μm. Where the polarisations differ much, a real film or powder can be far from their mean, depending on its grains' size and orientation. Strong transitions at lower photon energies push at least one polarisation's ε₁ near or below zero there. Local fields and those transitions' lifetimes would move and weaken that resonance, so the values at this wavelength are only rough.", "Sunlight (AM1.5G) offers 41.6 mA/cm² above the band gap of 1.17 eV, of which a film 500 nm thick on a mirror, with no reflection at its front, absorbs 24.7 by direct transitions. With only the radiative loss of a perfect absorber with that gap, a film's efficiency would be 19.5%.", "Spin–orbit coupling, which is left out, narrows the least direct gap by 0.33 eV, and may move the onsets by as much. A solar cell's efficiency could be far from this one."]}, "run_times": {"this_property": ["HSE06 single point with band energies (8 atoms, 64 k-points, bands at 4 k-points): 41 s on 16 vCPUs (Intel Xeon).", "r²SCAN+rVV10 single point with independent-particle optics, 2 runs (8 atoms, 108 k-points): 27 s (1 k-point for the optics, 15 empty bands) and 22 min (55 empty bands, k·p interpolation between the k-points) on 4 vCPUs (Intel Xeon).", "Together these used 1.7 vCPU-hours."]}}